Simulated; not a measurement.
{"step": "CNH2* → NH2* + C*", "face": "tetragonal MoSi₂(110)", "about": "Part of a network of reactions for the thermal atomic layer deposition of MoSi2 on itself. The slab was cut from the crystal at rev-vdW-DF2's lattice (a = 3.215, c = 7.867 Å), and is 6.8 Å thick, with its lowest 50% of atoms held and Mo and Si outermost. In rev-vdW-DF2 its surface energy is 8% above that of the lowest face that was tried, (112), at chemical potentials midway between those of the film's equilibria with its two neighbouring solids. In rev-vdW-DF2's tests of this slab with Cl, CO and an adatom, a finer k-mesh than the energies' moved an energy of adsorption by up to 0.005 eV (0.2%), a wider cell (where the site was the same) by 0.007 eV (0.3%), and more held layers by 0.04 eV (2.1%), where the percentages are of those energies' mean size. The film is taken to be this form of the crystal, though it may grow in another, or be amorphous.", "method": "Plane-wave PAW DFT in our DFT code. rev-vdW-DF2 made the structures and vibrations, from starts that learned potentials proposed, and r²SCAN+rVV10, optB88-vdW and RPBE are single points on those structures. optB88-vdW is close kin to rev-vdW-DF2, so their agreement shows little, and RPBE has no dispersion, so it binds large fragments too weakly. A star marks what is adsorbed. Each fragment is alone in its cell on a clean face, where a film that grows is crowded and rough. Energies are electronic, with no zero-point energy unless they say so. The slab is Mo28Si56, with its lowest 42 atoms held, in a cell of 1.25 nm² by 22.5 Å, with a dipole correction. Its k-mesh is 2×2 shifted for structures and 3×3 for energies, which are extrapolated from a Gaussian smearing of 0.2 eV. Each energy had a search for lower electronic states. rev-vdW-DF2's also tested for a magnet, and the other methods have spin only where it found one. Wavenumbers are with the slab held still, so by the reduced mass the stretch of a bond to one of its atoms is too low, by up to about half where that atom is much the lighter. Reactants and products are each at their lowest found, and apart, from runs that aren't among those timed here. Atoms count as bonded within 1.22 times the sum of their covalent radii plus 0.1 Å, and hollows of different stacking aren't told apart.", "search": "The learned potential PET-MAD began 18 scans and 40 guesses with the bonds half made, and refined the lowest, which it also tried at 24 other places. Another learned potential climbed from 32 copies of the lowest tops. DFT tried 2 of the lowest paths, and a lower one may exist. Moves between sites and conformers are taken to be faster than the step. One calculator jumped between all these structures, which is the likely cause of any warning on its trajectory's energy.", "known_errors": ["Against 15 barriers of small molecules on Ru, Rh, Ir and NiAl, derived from measurements (three are those of functionals that match molecular beams, one of them RPBE), the mean absolute error was 0.41 eV (46% of the mean size) in rev-vdW-DF2, 0.50 (55%) in r²SCAN+rVV10, 0.35 (39%) in optB88-vdW and 0.16 (18%) in RPBE. On average rev-vdW-DF2 put the 7 from the gas 0.56 eV (77%) too low, the 5 splittings on the surface 0.29 eV (31%) too low and the 3 recombinations 0.28 eV (22%) too high. In rev-vdW-DF2, 29 differences between them of over 0.2 eV (0.87 on average) were 58% off, and 86% had the right sign. So rev-vdW-DF2 missed our pass mark (0.2 eV and 25%, with differences under 50% off and 85% right in sign). RPBE met it. Trends between faces are barely tested. No measured case had a halogen, a precursor or a large ligand, or was on Mo or a silicide.", "A random 162 steps were searched again on PET-MAD alone, about three times as hard and from another seed. In rev-vdW-DF2 its top was over 0.1 eV lower (about 14% of a typical barrier) in 24, and that much higher in 11. Only 10 of the lower ones were converged saddles that lead to the products, and those were at most 0.5 eV lower.", "As a test of the program alone, VASP made r²SCAN+rVV10 single points on the same structures for 1099 steps of smaller fragments without spin. Its barriers differed from our DFT code's by a mean 0.004 eV (0.6% of their mean size), and by at most 0.03."], "outcome": "The top is a saddle that was converged on DFT's forces, with a negative curvature along its mode. DFT relaxations from its two sides gave the structures before and after it. Those could stop at 0.05 eV/Å, so either may be a shelf and no true minimum.", "top_above_the_reactants_eV": {"rev-vdW-DF2": 1.27, "r²SCAN+rVV10": 1.4, "optB88-vdW": 1.21, "RPBE": 1.25, "range": "0.19 eV, 15% of their mean size (0.19 eV without RPBE)"}, "reaction_energy_eV": {"rev-vdW-DF2": -0.25, "r²SCAN+rVV10": -0.3, "optB88-vdW": -0.32, "RPBE": -0.24, "range": "0.08 eV, 29% of their mean size (0.07 eV without RPBE)", "signs": "agree"}, "rates": {"about": "By transition-state theory, at kT/h over the highest in free energy of the top and the two sides, with no tunnelling, diffusion or count of equivalent paths. Where two fragments meet, a constant is per site, and is to be multiplied by both coverages. The adsorbate's atoms vibrate harmonically on a rigid slab, with imaginary modes and those under 50 cm⁻¹ raised to that, which understates the entropy of what is loosely bound.", "°C": [200, 300, 400], "forward": {"rev-vdW-DF2_zero_point_change_to_the_top_eV": -0.12, "rev-vdW-DF2_prefactor_over_the_top_at_300_°C_per_s": "2.4e+13", "log10_rate_constant_per_s": {"rev-vdW-DF2": [1.0, 3.2, 4.8], "r²SCAN+rVV10": [-0.4, 2.1, 3.9], "optB88-vdW": [1.7, 3.8, 5.3], "RPBE": [1.2, 3.5, 5.0], "range": [2.1, 1.7, 1.4], "range_without_RPBE": [2.1, 1.7, 1.4]}}, "backward": {"rev-vdW-DF2_zero_point_change_to_the_top_eV": -0.07, "rev-vdW-DF2_prefactor_over_the_top_at_300_°C_per_s": "1.9e+13", "log10_rate_constant_per_s": {"rev-vdW-DF2": [-2.3, 0.4, 2.4], "r²SCAN+rVV10": [-4.2, -1.1, 1.1], "optB88-vdW": [-2.4, 0.4, 2.4], "RPBE": [-2.0, 0.8, 2.7], "range": [2.2, 1.9, 1.6], "range_without_RPBE": [1.9, 1.5, 1.3]}}}, "in_rev-vdW-DF2": {"apart": {"CNH2*": "C to 2 Mo and 2 Si; N to 1 Mo", "C*": "C to 2 Mo and 2 Si", "NH2*": "N to 1 Mo and 1 Si"}, "along_the_path": {"before": {"eV_against_the_top_on_the_structures_mesh": -1.26, "parting_C1–N2_Å": 1.44, "bonded": "C to 2 Mo and 2 Si; N to 1 Mo"}, "top": {"eV_against_the_top_on_the_structures_mesh": 0.0, "parting_C1–N2_Å": 2.22, "bonded": "C to 2 Mo and 2 Si; N to 1 Mo"}, "after": {"eV_against_the_top_on_the_structures_mesh": -0.79, "parting_C1–N2_Å": 2.95, "bonded": "C to 2 Mo and 2 Si; N to 1 Mo"}}, "at_the_top": {"bonds_to_the_slab_Å": {"C1–Si(s)": [1.8, 1.8], "C1–Mo(s)": [2.36, 2.46], "N2–Mo(s)": [2.11]}, "own_bonds_Å": {"N2–H3": 1.02, "N2–H4": 1.02}, "bader_charge_e": -2.14, "bader_charges_e": {"C1": -1.88, "N2": -0.99, "H3": 0.37, "H4": 0.36}, "work_function_eV": {"clean": 4.45, "with_it": 4.34}, "d_band_centre_of_the_bonded_atoms_when_clean_eV": -0.11, "largest_move_of_a_slab_atom_Å": 0.28, "wavenumbers_cm-1": "361i 156 241 326 426 455 534 636 820 1492 3390 3494", "structure_Å": "C1 0.00 0.00 0.88; N2 1.77 0.64 2.06; H3 1.78 -0.22 2.60; H4 1.40 1.41 2.63; Si(s) -0.47 1.52 0.02; Si(s) 0.52 -1.49 0.02; Mo(s) 2.16 0.77 -0.01; Mo(s) -2.03 -0.73 -0.08"}}, "run_times": ["a search for a fragment's poses with the learned potential PET-MAD (88 atoms): 153 s on 16 vCPUs (AMD EPYC).", "a search for a step's saddles with the learned potential PET-MAD (88 atoms): 406 s on 16 vCPUs (Intel Xeon).", "rev-vdW-DF2 search for a saddle and its ends in our DFT code, with the learned potential PET-MAD choosing the steps (88 atoms): 940 s on 16 vCPUs (Intel Xeon).", "rev-vdW-DF2 relaxation of a slab in our DFT code (84 atoms): 23 s on 16 vCPUs (AMD EPYC).", "rev-vdW-DF2 single point on a slab in our DFT code, with a search for lower electronic states, 3 runs (84 to 88 atoms): 35 to 496 s each on 16 vCPUs (AMD EPYC, Intel Xeon).", "r²SCAN+rVV10 single point on a slab in our DFT code, with a search for lower electronic states, 2 runs (84 to 88 atoms): 251 to 256 s each on 16 vCPUs (Intel Xeon).", "optB88-vdW single point on a slab in our DFT code, with a search for lower electronic states, 2 runs (84 to 88 atoms): 39 to 63 s each on 16 vCPUs (AMD EPYC, Intel Xeon).", "RPBE single point on a slab in our DFT code, with a search for lower electronic states, 2 runs (84 to 88 atoms): 73 to 101 s each on 16 vCPUs (Intel Xeon).", "searches for saddles and their ends with a learned potential, and not DFT (88 atoms): 34 s on one shared H100.", "rev-vdW-DF2 force constants of an adsorbate by finite differences in our DFT code (88 atoms): 278 s on 16 vCPUs (AMD EPYC)."]}